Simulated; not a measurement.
{"formula": "Ge4TeSe3", "space_group": "Pmn2_1", "property": "surface energy and band edges", "of": {"face": "(1 0 0)", "terminations": ["Ge2Se2, with Ge2TeSe at 2.86 Å beneath it as cut", "Ge2TeSe, with Ge2Se2 at 2.86 Å beneath it as cut"]}, "method": {"name": "r²SCAN+rVV10 on a slab, with HSE06 for the band edges that are marked so", "program": "dft", "known_error": "In our tests on ten faces, ionisation energies were on average 0.4 eV off in HSE06 and 0.8 in r²SCAN, and up to 1.1 and 1.7 too low (MgO), and seven faces' affinities 0.3 and 0.4 eV off on average, and up to 0.9 and 1.2; the surface energy is untested."}, "notes": ["The cut breaks 8.9 Ge–Se (2.84 to 2.89 Å) and 3.0 Ge–Te (2.94 Å) bonds per nm², for the two new faces together.", "The slab's two sides differ, so its energy and stress are their means, and any pair of numbers is in the order of the terminations.", "The slab is bare and stoichiometric. A learned potential (PET-OMat) chose its cut and starting positions, from which r²SCAN+rVV10 relaxed it, with its middle held. A reconstruction may have been missed.", "The values leave out spin–orbit coupling.", "The remaining notes are on the crystal's structure and ground state.", "Without spin–orbit coupling, a narrow gap in r²SCAN+rVV10 of a compound of Sb, Te, Hg or Tl can be too wide as well as too narrow."], "caution": "Some of these results are doubtful; see the notes after them.", "structure": {"cell": {"a": 11.43, "b": 5.817, "c": 5.823}, "sites": [["Ge", "2a", 0, 0.2087, 0], ["Ge", "2a", 0, 0.7597, 0.4687], ["Ge", "4b", 0.2452, 0.712, 0.9689], ["Te", "2a", 0, 0.2449, 0.5223], ["Se", "2a", 0, 0.7632, 0.0276], ["Se", "4b", 0.2495, 0.2698, 0.0242]], "relaxed_in": "r²SCAN+rVV10", "starting_structure": "a calculated one from the Alexandria database", "slab": {"atoms": 32, "thickness_A": 22.9, "surface_cell": {"a": 5.82, "b": 5.82, "gamma": 90.0}}}, "values": {"mean_surface_energy_J_per_m2": 0.28, "ionisation_energy_eV": [4.54, 4.57], "electron_affinity_eV": [3.87, 3.9], "ionisation_energy_hse06_eV": [4.59, 4.66], "electron_affinity_hse06_eV": [3.71, 3.78], "mean_tensile_surface_stress_averaged_over_directions_N_per_m": -0.1, "outer_atoms_move_out_from_slab_middle_A": [{"Ge": -0.09, "Se": -0.08}, {"Ge": -0.21, "Te": 0.1, "Se": -0.08}]}, "ground_state": {"method": "r²SCAN+rVV10", "program": "dft", "energy_above_hull_meV_per_atom": 69, "magnetic_order": "none"}, "notes_on_the_results": {"notes": ["The surface stress isn't converged with thickness: a thinner slab gives -0.6 N/m.", "The final run, on a finer mesh than the relaxation's, leaves forces of up to 0.12 eV/Å, so the moves are rough."]}, "run_times": {"this_property": ["The learned potential PET-OMat, first guess at the structure, which DFT may not use (16 atoms): 10 s on 4 vCPUs (Intel Xeon).", "The learned potential PET-OMat, screening and relaxations of candidate slabs, 3 runs (at most 128 atoms): from 72 s (1 face) to 7.0 min (12 faces) on 16 vCPUs, summing to 9.4 min.", "r²SCAN+rVV10 single point, 11 runs (cell with vacuum): from 14 s (32 atoms, 6 k-points) to 56 s (48 atoms, 15 k-points) on 16 vCPUs (AMD EPYC), summing to 5.8 min.", "r²SCAN+rVV10 single point, 3 runs (cell with vacuum): from 25 s (16 atoms, 9 k-points) to 52 s (32 atoms, 6 k-points) on 4 vCPUs (AMD EPYC), summing to 2.1 min.", "r²SCAN+rVV10 single point, 5 runs: from 20 s (16 atoms, 90 k-points) to 66 s (32 atoms, 15 k-points, cell with vacuum) on 4 vCPUs, summing to 3.5 min.", "r²SCAN+rVV10 single point (32 atoms, 15 k-points, cell with vacuum): 4 s on one H100 GPU.", "r²SCAN+rVV10 relaxation in a fixed cell, 2 runs (cell with vacuum, 6 steps): 77 s (16 atoms, 16 k-points) and 90 s (32 atoms, 8 k-points) on 4 vCPUs (Intel Xeon).", "r²SCAN+rVV10 relaxation in a fixed cell, 2 runs (32 atoms, 8 k-points, cell with vacuum): 5 s (6 steps) and 5 s (5 steps) on one H100 GPU.", "r²SCAN+rVV10 relaxation in a fixed cell, 6 runs (cell with vacuum): from 27 s (32 atoms, 8 k-points, 5 steps) to 68 s (48 atoms, 8 k-points, 6 steps) on 16 vCPUs (AMD EPYC), summing to 5.2 min.", "r²SCAN+rVV10 single point with band energies, 5 runs (cell with vacuum): from 63 s (32 atoms, 25 k-points, bands at 38 k-points) to 2.0 min (48 atoms, 15 k-points, bands at 22 k-points) on 16 vCPUs (AMD EPYC), summing to 7.7 min.", "r²SCAN+rVV10 single point with band energies (16 atoms, 75 k-points, bands at 1 k-point): 32 s on 4 vCPUs (AMD EPYC).", "HSE06 single point with band energies (16 atoms, 75 k-points, bands at 4 k-points): 64 s on 32 vCPUs (AMD EPYC).", "HSE06 single point, 5 runs (cell with vacuum): from 31 s (16 atoms, 9 k-points) to 2.0 min (32 atoms, 6 k-points) on 16 vCPUs (AMD EPYC), summing to 7.6 min.", "Together these used 11 vCPU-hours and 14 s of an H100.", "These runs were for 5 cuts of its faces together."]}}